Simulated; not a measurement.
{"capacitor": "A film of tetragonal (P4mm) BaTiO₃ (001), 17 cation planes thick, ending in BaO, at the polar bulk's lattice, between Co-ended CoAl(001) electrodes", "model": "It's a periodic stack at 0 K, which starts as one domain with abrupt, coherent interfaces, though the search may move their outermost anions. One slab of the electrode joins the film's top to the next image's bottom, which shorts the capacitor. The cell's area is 15.7 Å², each plane has 1 of the film's cations, and the electrodes are strained onto it. All but three planes at each face of the film move sideways as one, so in its middle the octahedra can't tilt, nor the film polarise in its plane. Each electrode is centred on the fourfold axis of a simple perovskite's cell, and the stack is held to whatever symmetry it has.", "method": "Plane-wave PAW DFT in VASP 6.6.1 at 520 eV, with 6 irreducible k-points, Gaussian smearing of 0.15 eV and no spin. For each face the learned potential PET-MAD proposed structures, from the registries that keep a simple perovskite's fourfold axis, at one orientation of the electrode. The whole stack's atoms and its third cell vector were then relaxed in r²SCAN+rVV10, with PET-MAD proposing the steps. Every other method is a single point on that structure. A barrier is the distance from the Fermi level to the film's band edge, extrapolated to its outermost cations along the straight line of the electrostatic potential at its middle's atoms, whose slope is the field. In a polar (001) fluorite that line is fitted with a tail from each face, which falls to 31% a plane, so its field is the one that the middle would have without the faces' distortions. r²SCAN+rVV10's edges are those of a crystal that repeats the film's middle, on a Γ-centred mesh and without spin–orbit coupling. Each other method's edges are those, moved by its difference from r²SCAN+rVV10 in the bulk. r²SCAN+rVV10, PBEsol, LDA and RPBE, whose gaps are too small, are each self-consistent in the whole stack. The values with HSE06's edges keep r²SCAN+rVV10's potential and Fermi level in the stack. Here HSE06 is also self-consistent in the whole stack, electrode included, on a coarser mesh of 3 irreducible k-points, of 4×4, with its exact exchange on 2×2. Its difference from r²SCAN+rVV10 on that mesh is added to r²SCAN+rVV10's values on the usual one. A hybrid isn't reliable in metals, so neither HSE06 value is a reference for the other. As a second code, Quantum ESPRESSO 7.5 repeats PBEsol on the same structure and k-points, with PseudoDojo's norm-conserving pseudopotentials at 84 Ry.", "known_errors": "These ideal interfaces miss our marks against measured ones, which are rough, oxidised and full of defects. Our 52 barriers with HSE06's edges are a mean of 0.6 eV (28%) off, counting three that we couldn't calculate as wholly wrong, and their changes between electrodes 0.47 eV (94%), with 71% of signs right. In GaN the Fermi level always came out too near the valence band, by up to 1.2 eV. In our own tests, HSE06 in the whole stack differed from its edges alone by a mean of 0.15 eV, and by up to 0.7 (25%). An electrode twice as thick moved two stacks' barriers by up to 0.07 eV (3%), and Quantum ESPRESSO matched VASP's PBEsol barriers to a mean of 0.01 eV (under 1%). Faces of nearly the same energy can have very different barriers, and the search can miss a lower one. Between HfO₂, Hf₀.₅Zr₀.₅O₂ and ZrO₂ on one electrode, beyond the usual shift between those films, 30% of the barriers differed by over 0.25 eV (14% of their mean), and the worst by 2.5 eV, which can reverse the change on switching. So such a difference may come from the face that was found, and not from the film or electrode.", "numerical_checks": "The relaxation took 9 DFT points, and left a largest force of 0.033 eV/Å. A single point with spin ended with moments of up to 1.29 µB, on Co, and an energy 0.128 eV a cell lower. A finer k-mesh moves PBEsol's barriers by up to 0.060 eV (3.3% of its gap), and the voltage across the film from -0.612 to -0.567 V (by 7%). Spin moves r²SCAN+rVV10's barriers by up to 0.369 eV (16.6% of its gap), and the voltage across the film from -0.762 to -0.310 V (by 59%).", "doubts": ["Some of these results are doubtful; see the notes after them."], "the_film's_bulk": {"lattice": "stress-free", "atoms_in_its_cell": 5, "that_cell's_r²SCAN+rVV10_edges_A": [3.965, 3.965, 4.061], "angles_deg": [90.0, 90.0, 90.0], "gaps_eV": {"r²SCAN+rVV10": 2.23, "PBEsol": 1.83, "LDA": 1.78, "RPBE": 1.91, "TASK": 2.62, "HSE06": 3.33}, "the_polar_phase's_r²SCAN+rVV10_polarisation_across_the_film_uC_per_cm2": 34.4, "its_PBEsol_optical_permittivity": 5.65}, "the_electrodes": {"crystal": "CsCl-type CoAl", "face": "Co-ended CoAl(001)", "r²SCAN+rVV10_bulk_a_b_c_A": [2.817, 2.817, 2.817], "principal_strains_to_fit_the_film_percent": [-0.5, -0.5], "atomic_planes": 7, "atoms_in_its_first_plane": {"Co": 2}}, "outcome_polarised_upwards": "It stays polar, with 75% of the bulk's polarisation across its middle.", "barriers_at_the_bottom_and_top_eV": {"HSE06's edges on r²SCAN+rVV10's line-up": {"for_electrons": [0.94, 0.18], "for_holes": [2.38, 3.14]}, "r²SCAN+rVV10": {"for_electrons": [0.55, -0.22], "for_holes": [1.66, 2.43]}, "PBEsol": {"for_electrons": [0.41, -0.2], "for_holes": [1.4, 2.01]}, "LDA": {"for_electrons": [0.37, -0.21], "for_holes": [1.39, 1.97]}, "RPBE": {"for_electrons": [0.46, -0.2], "for_holes": [1.43, 2.09]}, "HSE06 in the whole stack": {"for_electrons": [1.03, 0.0], "for_holes": [2.29, 3.32]}, "PBEsol in Quantum ESPRESSO": {"for_electrons": [0.39, -0.2], "for_holes": [1.42, 2.01]}}, "upward_field_in_the_film_MV_per_cm": {"HSE06 in the whole stack": -3.2}, "barriers_on_the_coarser_mesh_eV": {"r²SCAN+rVV10": {"for_electrons": [0.52, -0.23], "for_holes": [1.69, 2.44]}, "HSE06": {"for_electrons": [1.0, -0.02], "for_holes": [2.32, 3.34]}}, "notes_on_the_results": {"doubts": ["In this stack, spin moves r²SCAN+rVV10's barriers by up to 0.369 eV (16.6% of its gap), and the voltage across the film from -0.762 to -0.310 V (by 59%).", "In this stack, in r²SCAN+rVV10 a band edge at a face is past the Fermi level, so carriers have spilled into the film. ", "The whole stack's exact exchange is on a halved mesh. "]}, "run_times": ["search for an interface's structure with the learned potential PET-MAD, 2 runs (31 atoms): 30 s each on 8 vCPUs (Intel Xeon).", "first relaxation of a capacitor with the learned potential PET-MAD (56 atoms): 12 s on 8 vCPUs (AMD EPYC).", "PBEsol single points of a capacitor, and of a crystal that repeats its film's middle, in Quantum ESPRESSO (56 atoms): 837 s on 32 vCPUs (AMD EPYC)."]}